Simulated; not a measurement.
{"formula": "Rb2KHgF5", "space_group": "Immm", "property": "band gap", "method": {"name": "HSE06, without phonons or spin–orbit coupling, but for the values that name the coupling", "program": "dft"}, "notes": ["The change that spin–orbit coupling makes to the gap is from HSE06 made self-consistent with it.", "Coordinates of k are in the reciprocal axes of the conventional cell."], "structure": {"cell": {"a": 4.444, "b": 6.306, "c": 13.357}, "sites": [["Rb", "4i", 0, 0, 0.2907], ["K", "2b", 0, 0.5, 0.5], ["Hg", "2d", 0.5, 0, 0.5], ["F", "2c", 0.5, 0.5, 0], ["F", "8l", 0, 0.2495, 0.1257]], "relaxed_in": "r²SCAN", "starting_structure": "a calculated one from the Alexandria database"}, "values": {"band_gap_eV": 4.09, "gap_type": "indirect", "valence_top_at": "zone-boundary point k = (0.5, 0.5, 0)", "conduction_bottom_at": "Γ", "least_direct_gap_eV": 4.58, "least_direct_gap_at": "Γ", "band_gap_with_spin_orbit_eV": 3.98, "least_direct_gap_with_spin_orbit_eV": 4.49}, "ground_state": {"method": "r²SCAN", "program": "dft", "energy_above_hull_meV_per_atom": 64, "band_gap_eV": 2.87, "band_gap_with_spin_orbit_eV": 2.76, "magnetic_order": "none"}, "notes_on_the_results": {"on_the_method": {"known_error": "In our tests on ten ionic halides to which it gave 4 to 6 eV, HSE06 was 1.1 to 2.6 eV narrower than the measured band gap."}}, "run_times": {"this_property": ["HSE06 single point with band energies (9 atoms, 48 k-points, bands at 2 k-points): 13 s on 16 vCPUs (Intel Xeon).", "HSE06 single point (9 atoms, 32 k-points): 8 s on 16 vCPUs (Intel Xeon).", "HSE06+SOC single point (9 atoms, 32 k-points): 49 s on 16 vCPUs (Intel Xeon).", "Together these used 19 vCPU-minutes."]}}